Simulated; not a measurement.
{"formula": "TmNiO3", "space_group": "P2_1/c", "property": "magnetic ground state among collinear orders", "method": {"name": "r²SCAN+U (U = 2.4 eV on Ni)", "program": "our DFT code", "known_error": "On oxides and halides with a U in our tests, it told rightly whether a magnet has a net moment or is an antiferromagnet in 158 of 184, missed measured ordered moments by 0.3 μB on average, and gave an order to 10 of 11 that really have none. Its competing phases and elements may have used any of our builds. Put on one zero, their energies agreed within 0.13 meV per atom in nine of ten, but about one magnetic run in fifty ended in another state."}, "notes": ["The moments are spins alone, and a site's is that within a sphere whose radius is about 0.4 of its atom's shortest bond.", "A label such as Ni1 counts that element's sites, in the structure's order.", "Tm is calculated as trivalent, with its 4f electrons held in the core, so their moment and levels are left out. Its PAW file is pslibrary's, regenerated with an added f projector that was set by agreement with VASP.", "Tm's empty 4f level may really lie below the conduction band, and narrow the gap.", "In our tests on oxides of divalent Mn or Ni, the gap in r²SCAN with a U was mostly too narrow, by up to 1.8 eV."], "caution": "Some of these results are doubtful; see the notes after them.", "structure": {"cell": {"a": 5.103, "b": 5.487, "c": 8.922, "beta": 124.69}, "sites": [["Tm", "4e", 0.2271, 0.0784, 0.7494], ["Ni", "2a", 0, 0, 0], ["Ni", "2d", 0.5, 0, 0.5], ["O", "4e", 0.144, 0.1872, 0.4468], ["O", "4e", 0.2611, 0.7031, 0.4432], ["O", "4e", 0.3673, 0.0357, 0.2565]], "relaxed_in": "r²SCAN+U (U = 2.4 eV on Ni)", "starting_structure": "a measured one from the Crystallography Open Database"}, "values": {"magnetic_order_without_4f_moments": "ferromagnetic", "kind_of_order_is_decided_in_this_method": true, "net_moment_without_4f_moments_μB_per_formula_unit": 1.0, "magnetisation_without_4f_moments_T": 0.23, "site_moments_without_4f_moments_μB": {"Ni1": 1.48, "Ni2": 0.62, "O2": -0.03}, "list_of_orders": [{"order": "parallel spins", "energy_meV_per_magnetic_atom": 0}, {"order": "spins opposed in half of the Ni1–Ni2 pairs at 3.67 Å, none at 3.75 Å and none of the Ni1–Ni1 pairs at 5.10 Å", "energy_meV_per_magnetic_atom": 17.5}, {"order": "spins opposed in none of the Ni1–Ni2 pairs at 3.67 Å, half at 3.75 Å and all of the Ni1–Ni1 pairs at 5.10 Å", "energy_meV_per_magnetic_atom": 29}]}, "ground_state": {"method": "r²SCAN+U", "program": "our DFT code", "energy_above_hull_meV_per_atom": 0}, "notes_on_the_results": {"notes": ["By their coarse meshes of k-points, the list's energies can be several meV off.", "The pairs that O bridges at over 140° are Ni–O–Ni at 3.67 Å (144°) and 3.75 Å (145°).", "This is the lowest state found from 18 collinear starts. The list's distances and energies, per Ni, are from rougher runs with fewer k-points, on the structure relaxed from parallel spins. With the two compared states relaxed and with the full k-points, the best other state of short period (spins opposed in all of the Ni1–Ni2 pairs at 3.67 Å, none at 3.75 Å and none of Ni1–Ni1 at 5.10 Å) lies 24 meV per Ni higher. An order that turns over less often, as with two layers up and two down, or unevenly, as with one spin in four, lies closer to parallel spins, at +17.5 meV per Ni in the rougher runs, but isn't counted as the best other state. At least one more order whose period is longer than the shortest in its direction lies closer too, and isn't counted either. The list leaves out further states, from +31 up.", "The electrons with a U may settle in several states, and this is the lowest that a search found in this cell."]}}